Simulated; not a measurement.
{"formula": "FeCo3N", "space_group": "Pm-3m", "property": "magnetic ground state among collinear orders", "method": {"name": "r²SCAN", "program": "dft", "known_error": "On metals of V to Ni other than oxides and halides in our tests, it told rightly whether a magnet has a net moment or is an antiferromagnet in 82 of 96, made strong magnets' net moments 14% too large on average, and gave moments to 13 of 22 that have no magnetic order. Its competing phases and elements may have used any of our builds. Put on one zero, their energies agreed within 0.13 meV per atom in nine of ten, but about one magnetic run in fifty ended in another state."}, "notes": ["The moments are spins alone, and a site's is that within a sphere whose radius is about 0.4 of its atom's shortest bond.", "Moments that are too large can reverse the polarisation's sign, as they do in iron.", "In our tests r²SCAN made most magnetic metals' net moments too large, a few by over half. A weak moment can be several times too large, and even a large one may not be real.", "r²SCAN puts the magnetic metals Cr, Fe and Co too low in energy beside many of their compounds, so this crystal's energy above the hull may be too high."], "caution": "Some of these results are doubtful; see the notes after them.", "structure": {"cell": {"a": 3.717}, "sites": [["Fe", "1a", 0, 0, 0], ["Co", "3c", 0, 0.5, 0.5], ["N", "1b", 0.5, 0.5, 0.5]], "relaxed_in": "r²SCAN", "starting_structure": "a calculated one from the Alexandria database"}, "values": {"magnetic_order": "ferromagnetic", "kind_of_order_is_decided_in_this_method": true, "net_moment_μB_per_formula_unit": 7.99, "magnetisation_T": 1.81, "site_moments_μB": {"Fe": 3.29, "Co": 1.56, "N": 0.16}, "spin_polarisation_at_fermi_level_percent": -80, "list_of_orders": [{"order": "parallel spins", "energy_meV_per_magnetic_atom": 0}, {"order": "spins opposed in 1/4 of the Co–Fe pairs at 2.63 Å, 1/4 of the Co–Co pairs at 2.63 Å and half of the bridged Co–Co pairs at 3.72 Å", "energy_meV_per_magnetic_atom": 142}, {"order": "spins opposed in 1/3 of the Co–Fe pairs at 2.63 Å, 1/3 of the Co–Co pairs at 2.63 Å and 1/3 of the bridged Co–Co pairs at 3.72 Å", "energy_meV_per_magnetic_atom": 167}, {"order": "spins opposed in half of the Co–Fe pairs at 2.63 Å, half of the Co–Co pairs at 2.63 Å and all of the bridged Co–Co pairs at 3.72 Å (1.1 μB on Co)", "energy_meV_per_magnetic_atom": 266}, {"order": "Co opposed to Fe (spins opposed in all of the Co–Fe pairs at 2.63 Å, none of the Co–Co pairs at 2.63 Å and none of the bridged Co–Co pairs at 3.72 Å) (1.2 μB on Co)", "energy_meV_per_magnetic_atom": 367}]}, "measured": ["Measured on Co3FeN (Pm-3m): ordered moment 1.47 μB (film, for Co, 300 K, XMCD).", "Measured on Co3FeN (Pm-3m): ordered moment 1.62 μB (film, 10 nm, for Co, 300 K, XMCD)."], "ground_state": {"method": "r²SCAN", "program": "dft", "energy_above_hull_meV_per_atom": 84}, "notes_on_the_results": {"notes": ["By their coarse meshes of k-points, the list's energies can be several meV off.", "The polarisation is averaged over about 0.1 eV, and is negative since it favours the minority spin.", "The pairs that N bridges at over 140° are Co–N–Co at 3.72 Å (180°).", "This is the lowest state found from ten collinear starts. The list's distances and energies, per Fe or Co atom, are from rougher runs with fewer k-points, on the structure relaxed from parallel spins. With the two compared states relaxed and with the full k-points, the best other state (spins opposed in 1/3 of the Co–Fe pairs at 2.63 Å, 1/3 of Co–Co at 2.63 Å and 1/3 of bridged Co–Co at 3.72 Å) lies 103 meV per Fe or Co atom higher. The list leaves out further states, from +235 up.", "The best other state, which lay at +167 meV per Fe or Co atom in the rougher runs, has relaxed into a structure that differs from the ground state's by a strain of up to 2.7% and shifts of up to 0.13 Å. A start with parallel spins that is relaxed from there reaches no clearly lower form."]}}